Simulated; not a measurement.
{"formula": "YSc2Mg", "space_group": "P4/mmm", "property": "magnetic ground state among collinear orders", "method": {"name": "r²SCAN", "program": "dft", "known_error": "On metals with no moment on V to Ni or in an f shell in our tests, it told rightly whether a magnet has a net moment or is an antiferromagnet in 4 of 7, gave moments to 7 of 18 that have no magnetic order, and made weak magnets' moments several times too large. Its competing phases and elements may have used any of our builds. Put on one zero, their energies agreed within 0.13 meV per atom in nine of ten, but about one magnetic run in fifty ended in another state."}, "notes": ["The moments are spins alone, and a site's is that within a sphere whose radius is about 0.4 of its atom's shortest bond.", "r²SCAN can give a metal moments that are too large, or that the real one lacks, and can choose the wrong order."], "caution": "Some of these results are doubtful; see the notes after them.", "structure": {"cell": {"a": 3.503, "c": 8.594}, "sites": [["Y", "1a", 0, 0, 0], ["Sc", "2h", 0.5, 0.5, 0.2714], ["Mg", "1b", 0, 0, 0.5]], "relaxed_in": "r²SCAN", "starting_structure": "a calculated one from the Alexandria database"}, "values": {"magnetic_order": "antiferromagnetic", "kind_of_order_is_decided_in_this_method": true, "net_moment_μB_per_formula_unit": 0.0, "site_moments_μB": {"Sc": [0.44, -0.44]}, "list_of_orders": [{"order": "the ground state's order (spins opposed in none of the Sc–Sc pairs at 3.48 Å, all at 3.89 Å and all at 4.86 Å)", "energy_meV_per_magnetic_atom": -33}, {"order": "spins opposed in half of the Sc–Sc pairs at 3.48 Å, all at 3.89 Å and none at 4.86 Å (0.3 μB on Sc)", "energy_meV_per_magnetic_atom": -18.0}, {"order": "spins opposed in half of the Sc–Sc pairs at 3.48 Å, none at 3.89 Å and none at 4.86 Å (0.3 μB on Sc)", "energy_meV_per_magnetic_atom": -11.6}, {"order": "spins opposed in none of the Sc–Sc pairs at 3.48 Å, all at 3.89 Å and none at 4.86 Å (0.3 μB on Y and 0.3 μB on Sc)", "energy_meV_per_magnetic_atom": -6.8}, {"order": "parallel spins (0.3 μB on Y and 0.3 μB on Sc)", "energy_meV_per_magnetic_atom": 0}]}, "ground_state": {"method": "r²SCAN", "program": "dft", "energy_above_hull_meV_per_atom": 68}, "notes_on_the_results": {"notes": ["By their coarse meshes of k-points, the list's energies can be several meV off.", "Spins are parallel out to 3.50 Å, and opposed in all of the Sc–Sc pairs at 3.93 Å and in all at 4.67 Å. The spins form alternating (001) layers, 3.9 to 4.7 Å apart.", "This is the lowest state found from 15 collinear starts. The list's distances and energies, per Sc, are from rougher runs with fewer k-points, on the structure to which parallel spins first relaxed. With the two compared states relaxed and with the full k-points, this state lies 44 meV per Sc below the state without moments. The list leaves out the state without moments, which lies at +4.2."]}}